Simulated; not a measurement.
{"formula": "Sr2CoTaO6", "space_group": "C2/m", "property": "effective masses", "method": {"name": "r²SCAN+U without spin–orbit coupling or phonons, as the bare bands' conductivity masses, averaged over each edge's carriers at 300 K", "program": "The DFT code and BoltzTraP2 26.3.1"}, "notes": ["A carrier's mass is the harmonic mean over directions.", "The distance to the next band is the least at one k-point, among the states within 0.1 eV of the edge.", "Spin–orbit coupling on its heavy atoms can change the masses markedly.", "Coordinates of k are in the reciprocal axes of the conventional cell.", "The remaining notes are on the crystal's structure and ground state.", "In a compound of low-spin Fe, Co or Ni without moments, the gap in r²SCAN+U can be too wide as well as too narrow."], "caution": "Some of these results are doubtful; see the notes after them.", "structure": {"cell": {"a": 9.52, "b": 5.497, "c": 5.496, "beta": 125.26}, "sites": [["Sr", "4i", 0.25, 0, 0.75], ["Co", "2a", 0, 0, 0], ["Ta", "2d", 0, 0.5, 0.5], ["O", "4i", 0.2464, 0, 0.2436], ["O", "8j", 0.0014, 0.2464, 0.2479]], "relaxed_in": "r²SCAN+U (U = 2.3 eV on Co)", "starting_structure": "a calculated one from the Alexandria database"}, "values": {"electron_mass_mₑ": 0.71, "electron_masses_by_direction_mₑ": {"normal to the bc plane": 0.7, "along c": 0.71, "along b": 0.71}, "electron_density_of_states_mass_mₑ": 5.3, "effective_density_of_conduction_states_at_300_K_per_cm3": 3.1e+20, "conduction_bottom_at": "Γ", "distance_to_the_next_conduction_band_eV": 0.0, "hole_mass_mₑ": 4.1, "hole_masses_by_direction_mₑ": {"at 11° from c": 4.1, "across that direction": 4.1}, "hole_density_of_states_mass_mₑ": 17, "effective_density_of_valence_states_at_300_K_per_cm3": 1.8e+21, "valence_top_at": "zone-boundary point k = (0.5, 0.5, −0.5)", "distance_to_the_next_valence_band_eV": 0.0}, "ground_state": {"method": "r²SCAN+U", "program": "dft", "energy_above_hull_meV_per_atom": 0, "magnetic_order": "none"}, "notes_on_the_results": {"notes": ["The conduction band comes within 0.02 eV of its bottom at the zone-boundary point k = (0.5, 0.5, −0.5) too.", "Two bands meet at the conduction bottom, to within 5 meV.", "Two bands meet at the valence top, to within 5 meV.", "HSE06 puts the valence top at Γ, so the holes' masses may differ from these.", "The remaining notes are on the crystal's structure and ground state.", "The crystal's structure is within 0.1 Å of space group Fm-3m.", "The crystal's relaxation began in space group C2 with 40 atoms in the primitive cell, and ended within 0.03 Å of the higher symmetry of space group C2/m."], "on_the_method": {"known_error": "We have no test on bands as narrow as its holes', whose masses depend strongly on the functional and the U, and whose real carriers often hop as small polarons."}}, "run_times": {"this_property": ["r²SCAN+U single point with band energies, 5 runs (10 atoms, 300 k-points): from 5 s (bands at 121 k-points) to 11 s (bands at 320 k-points) on 16 vCPUs (AMD EPYC), summing to 46 s.", "r²SCAN+U single point with band energies (10 atoms, 300 k-points, bands at 1 k-point): 36 s on 4 vCPUs (Intel Xeon).", "BoltzTraP2, band interpolation and Boltzmann transport (10 atoms, 7 bands, 643 irreducible k-points): 12 s on 4 vCPUs (AMD EPYC).", "Together these used 15 vCPU-minutes."]}}